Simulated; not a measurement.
{"formula": "Ni(SCN)2", "space_group": "C2/m", "property": "magnetic ground state among collinear orders", "method": {"name": "r²SCAN+rVV10", "program": "dft", "known_error": "On insulators without a U in our tests, it told rightly whether a magnet has a net moment or is an antiferromagnet in 124 of 135, missed measured ordered moments by 0.4 μB on average, and gave an order to 9 of 22 that really have none. Its competing phases and elements may have used one too. Put on one zero, their energies agreed within 0.13 meV per atom in nine of ten, but about one magnetic run in fifty ended in another state."}, "notes": ["The moments are spins alone, and a site's is that within a sphere whose radius is about 0.4 of its atom's shortest bond.", "Without a U, the gap in r²SCAN+rVV10 of a compound with moments on an open d shell can be several times too narrow."], "caution": "Some of these results are doubtful; see the notes after them.", "structure": {"cell": {"a": 10.399, "b": 3.607, "c": 6.087, "beta": 106.73}, "sites": [["Ni", "2a", 0, 0, 0], ["C", "4i", 0.2347, 0, 0.7869], ["N", "4i", 0.1327, 0, 0.8304], ["S", "4i", 0.3812, 0, 0.7349]], "relaxed_in": "r²SCAN+rVV10", "starting_structure": "a measured one from the Crystallography Open Database"}, "values": {"magnetic_order": "antiferromagnetic", "kind_of_order_is_decided_in_this_method": true, "net_moment_μB_per_formula_unit": 0.0, "site_moments_μB": {"Ni": [1.46, -1.46], "N": [0.05, -0.05], "S": [0.06, -0.06]}, "list_of_orders": [{"order": "the ground state's order (spins opposed in none of the Ni–Ni pairs at 3.61 Å, none at 5.50 Å and all at 6.07 Å)", "energy_meV_per_magnetic_atom": -3.4}, {"order": "parallel spins", "energy_meV_per_magnetic_atom": 0}, {"order": "spins opposed in half of the Ni–Ni pairs at 3.61 Å, 1/4 at 5.50 Å and none at 6.07 Å", "energy_meV_per_magnetic_atom": 4.1}, {"order": "spins opposed in none of the Ni–Ni pairs at 3.61 Å, all at 5.50 Å and none at 6.07 Å", "energy_meV_per_magnetic_atom": 8.8}, {"order": "spins opposed in all of the Ni–Ni pairs at 3.61 Å, half at 5.50 Å and all at 6.07 Å", "energy_meV_per_magnetic_atom": 21}]}, "measured": ["The measured magnetic order is antiferromagnetic, with ferromagnetic layers stacked antiferromagnetically, at 1.5 K, by neutron diffraction, on a powder (Bassey et al., arXiv:2003.03448, 2020).", "The measured ordered moment of its Ni atoms is 1.75 μB, at 1.5 K, by neutron diffraction, on a powder (Bassey et al., arXiv:2003.03448, 2020).", "A real order can be non-collinear, or repeat over a longer distance than any of the few arrangements that are calculated.", "An ordered moment that is measured by neutrons includes the orbital part, and in an antiferromagnet is lowered by zero-point fluctuations of the spins, while a calculated one is the spin within a sphere."], "ground_state": {"method": "r²SCAN+rVV10", "program": "dft", "energy_above_hull_meV_per_atom": 313}, "notes_on_the_results": {"notes": ["By their coarse meshes of k-points, the list's energies can be several meV off.", "Spins are parallel out to 5.50 Å, and opposed in all of the Ni–Ni pairs at 6.09 Å and in all at 7.01 Å. The spins form alternating (001) layers, 5.8 Å apart.", "This is the lowest state found from eight collinear starts. The list's distances and energies, per Ni, are from rougher runs with fewer k-points, on the structure relaxed from parallel spins. With the two compared states relaxed and with the full k-points, this state lies 3.9 meV per Ni below parallel spins. The list leaves out further states, from +12.3 up."]}}